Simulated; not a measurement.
{"formula": "Cr2Pd8Ge", "space_group": "Immm", "property": "orbital make-up of the electronic states", "method": {"name": "r²SCAN, with Löwdin's projections of the states", "program": "our DFT code", "known_error": "In our tests on 61 crystals, our DFT code and VASP agreed within 0.05 eV on a centre and 1 point on a share nine times in ten, but another choice of orbitals often changes a share by 10 to 60% of itself, and typically moves a centre by 0.1 eV, or by 0.3 for an early metal's d and 0.7 for a metal's p."}, "notes": ["Our DFT code projects the states on free atoms' orbitals, made orthogonal by Löwdin's method, and our own script averages over energy, so counts and shares are approximate.", "A shell's centre is the mean energy of the middle 80% of its filled states, over all its element's atoms, and its marks are the means around their 10% and 90% points. Its count includes its share of the bonds, so a formally empty shell has one too.", "Energies are from the Fermi level, and states are counted down to −12 eV, or −17 for Cr 3d, Ge 4s and Ge 4p. A shell may have gaps between its marks, so its centre is a mean and needn't be a level. Weight in a distant band can pull a mark far out, and the centre too.", "Densities of states are of both spins, and are converged to about 5%, except beside narrow peaks and in dips. Those at the Fermi level are averaged over about 0.1 eV, so beside a steep edge they take in its tail.", "The rest of the states lies in shells that aren't named, such as most elements' outer s, or in no orbital, as between the atoms. Most metals' empty p shells aren't projected on, so their neighbours' counts and shares take in part of that weight.", "The remaining notes are on the crystal's structure and ground state.", "r²SCAN puts the magnetic metals Cr, Fe and Co too low in energy beside many of their compounds, so one that has been made can seem unstable, most of all where that element is among its competing phases.", "A non-collinear magnetic order, of which none was calculated, may be lower.", "r²SCAN can give a metal moments that are too large, or that the real one lacks, and can choose the wrong order."], "caution": "The crystal's structure or ground state is in some doubt; see the notes after the results.", "values": {"filled_shells": {"Cr 3d": {"electrons_per_atom": 4.8, "centre_eV": -1.67, "lower_mark_eV": -4.2, "upper_mark_eV": -0.2}, "Pd 4d": {"electrons_per_atom": 9.3, "centre_eV": -2.83, "lower_mark_eV": -4.7, "upper_mark_eV": -0.9}, "Ge 4s": {"electrons_per_atom": 1.4, "centre_eV": -9.57, "lower_mark_eV": -10.4, "upper_mark_eV": -2.9}, "Ge 4p": {"electrons_per_atom": 2.6, "centre_eV": -4.35, "lower_mark_eV": -5.9, "upper_mark_eV": -1.1}}, "states_at_the_fermi_level_per_eV_per_atom": 0.74, "mean_states_per_eV_per_atom_in_ranges_from_the_fermi_level": {"−1.5 to 0 eV": 1.26, "−0.3 to 0 eV": 0.97, "0 to 0.3 eV": 0.55, "0 to 1.5 eV": 0.41}, "shares_at_the_fermi_level_percent": {"Pd 4d": 45, "Cr 3d": 41, "Ge 4p": 3, "Ge 4s": 1, "the rest": 10}, "states_at_the_fermi_level_per_eV_per_atom_of_its_element": {"Cr 3d": 1.65, "Pd 4d": 0.45, "Ge 4s": 0.071, "Ge 4p": 0.27}}, "structure": {"cell": {"a": 4.443, "b": 5.695, "c": 13.286}, "sites": [["Cr", "4i", 0, 0, 0.1882], ["Pd", "4g", 0, 0.2429, 0], ["Pd", "4j", 0.5, 0, 0.3179], ["Pd", "8l", 0, 0.263, 0.3605], ["Ge", "2c", 0.5, 0.5, 0]], "relaxed_in": "r²SCAN", "starting_structure": "a calculated one from the Alexandria database"}, "ground_state": {"method": "r²SCAN", "program": "our DFT code", "energy_above_hull_meV_per_atom": 67, "magnetic_order": "antiferromagnetic"}, "notes_on_the_results": {"notes": ["Within 1.5 eV of the Fermi level the density of states, per eV and atom and averaged over about 0.1 eV, is highest (1.73) at the lower end of that range. Within 1.5 eV of the Fermi level it is lowest (0.34) at +0.85 eV.", "The remaining notes are on the crystal's structure and ground state.", "In its magnetic order, a distortion shifts atoms by up to 0.01 Å, which is averaged out in the structure that is given."]}, "run_times": {"this_property": ["Our DFT code, r²SCAN single point with density of states (44 atoms, 7×7×7 k-mesh, 13×13×13 k-mesh for the density of states, spin-polarised): 57 min on 32 vCPUs (Intel Xeon)."]}}